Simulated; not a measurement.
{"title": "On LaF₃(0001), one La atom takes 3 Me₂amd in exchange for the surface's halide", "sort": "ligand exchange", "process": "A model of a step in thermal atomic layer etching. Materials and reagents are varied systematically, so this pair needn't be a known or workable etch.", "surface": "LaF₃(0001). The reacting atom is one of the top La atoms, chosen for its low coordination. It starts with 9 F as neighbours, of which no F is terminal.", "notation": "Each energy is that of its equation's right side less the left, so it's negative where energy is released. What isn't in square brackets is a gas. Me₂amd is N,N'-dimethylacetamidinate.", "series": [{"series": "On fluorides and fluorinated surfaces, a metal atom takes 3 Me₂amd in exchange for the surface's halide", "what_changes": "the surface", "here": "LaF₃(0001)"}, {"series": "On LaF₃(0001), one La atom takes 3 of an anionic ligand in exchange for the surface's halide", "what_changes": "the ligand", "here": "Me₂amd"}, {"series": "On LaF₃(0001), one La atom takes one Me₂amd after another", "what_changes": "their number", "here": 3}, {"series": "On fluorides and fluorinated surfaces, a metal atom takes as many Me₂amd as its valence", "what_changes": "the surface", "here": "LaF₃(0001)"}], "method": {"slab": "The slab was cut from the crystal, at r²SCAN+rVV10's lattice, as a stoichiometric and nonpolar one whose ending the learned potential PET-MAD chose. Both its sides were relaxed in r²SCAN+rVV10 before its lowest atoms were held. For this record DFT relaxed all but the 24 held atoms of the slab's 108 (La₂₇F₈₁), in a periodic cell of 12.39 by 12.39 Å at 60° (1.33 nm²) that is 30 Å high.", "dft": "Plane-wave PAW DFT in our DFT code, with a cutoff of 570 eV (around which the plane waves fade out), the Γ point alone, Gaussian smearing of 0.02 eV and a dipole correction. Each gas is one molecule in a box, at the same cutoff. Structures were converged on r²SCAN+rVV10's own forces, to 0.03 eV/Å unless a doubt says otherwise, by our optimiser, in which a learned potential only chooses the next point. Each energy is then a single point with a search for lower electronic states, magnetic ones included. The values in HSE06-D3(BJ), rev-vdW-DF2, RPBE and ωB97M-V are such single points on r²SCAN+rVV10's structures, and not those methods' own minima or saddles. RPBE has no dispersion term, so can put a state that dispersion binds, as it does a large adsorbed molecule, far too high.", "search": "Each changed surface was searched with the potential PET-MAD-S 1.6, learned from r²SCAN without spin, with D3(BJ) added, in 432 to 480 relaxations from random starts, short hot dynamics, ligands placed anew and hops of anions. Only forms in which every ligand is whole and bonded to the reacting atom, and no other metal atom has moved by over 1.6 Å, were counted. Those counts include a deeper search, from new starts and with more moves of anions, for the surface with 2 Me₂amd on its La atom and 2 F fewer, the surface with 3 Me₂amd on its La atom and 3 F fewer and the surface without its La atom and 3 F. The vacancy was also searched without the limit on moves, which gained 0.1 eV at most. Molecules' shapes and spins were searched with the learned potential OrbMol-v2. DFT relaxed the lowest one or few of each, and its own lowest is given. A lower form may exist.", "crystal": "The bulk crystal is LaF₃ in the space group P-3c1, relaxed in r²SCAN+rVV10, with a 4×4×3 mesh of k-points."}, "known_errors": ["This sort missed our check against the temperatures at which chlorosilanes and TiCl₄ begin to etch fluoride powders, which tests only an order. Over 17 cases, the energy of an atom's whole removal from one flat face in r²SCAN+rVV10 put 28 of 38 like pairs (74%) in the measured order, where the mark was 75% and chance gives 50%. Those cases rest on seven slabs, and no other ligand or sort of surface was tested.", "A search with twice the effort and another seed led DFT to a form of one of the changed surfaces over 0.1 eV lower in 11 of 46 repeated cases (by up to 1.33 eV). Those repeats were made without any deeper search. On halides, slabs with 1.5 to 2.1 times the atoms changed 12 cases' energies by 0.076 eV on average (2.1% of their mean size), and by at most 0.22. VASP, on the same structures and where it found the same total moments, changed 26 cases' energies by 0.035 eV on average (1.3% of their mean size), and by at most 0.18. A finer k-mesh changed 24 cases' energies by 0.007 eV on average (0.2% of their mean size), and by at most 0.08.", "With two or more ligands on the atom, one search alone can miss a far lower form. ", "Molecules and crystals passed our check of the changes between like cases, against measured or tabulated enthalpies, which include the vibrations that these energies lack. r²SCAN+rVV10's mean errors, with their shares of the enthalpies' mean size, were 0.17 eV (5%) for 19 sublimations of halides, 0.10 eV (9%) for 13 gaseous dimers and adducts, 0.31 eV (33%) for 9 gas reactions that each exchange two to four F for Cl (half of it from InF₃ alone) and 0.33 eV (35%) for 4 reactions that form gaseous acetylacetonates. In the first two groups its values mostly lie above the enthalpies. On r²SCAN+rVV10's structures the four shares were 4, 8, 50 and 52% in HSE06-D3(BJ); 11, 10, 39 and 46% in rev-vdW-DF2; 43, 42, 41 and 53% in RPBE; 4, 5, 35 and 24% in ωB97M-V.", "Energies are electronic ones, extrapolated to no smearing, with no zero-point, thermal or entropy terms and no spin–orbit coupling. They hold for this slab and coverage, and the slab's size wasn't varied for this case.", "These are differences between minima. No barrier was calculated, nor any decomposition of the ligands, and each gas is the one written molecule, though some would condense or form larger ones."], "doubts": ["Some of these results are doubtful; see the notes after them."], "values": [{"quantity": "energy to take up the last ligand from its acid", "definition": "[the surface with 2 Me₂amd on its La atom and 2 F fewer] + H(Me₂amd) → [the surface with 3 Me₂amd on its La atom and 3 F fewer] + HF", "eV": {"r²SCAN+rVV10": 2.14, "HSE06-D3(BJ)": 1.98, "rev-vdW-DF2": 2.06, "RPBE": 3.23, "ωB97M-V": 2.12}, "agreement": "The 4 methods with dispersion agree on the sign, and span 0.16 eV, or 7% of r²SCAN+rVV10's value. RPBE, without dispersion, has the same sign as r²SCAN+rVV10."}, {"quantity": "energy for the atom to leave with its ligands", "definition": "[the surface with 3 Me₂amd on its La atom and 3 F fewer] → [the surface without its La atom and 3 F] + La(Me₂amd)₃", "eV": {"r²SCAN+rVV10": 4.22, "HSE06-D3(BJ)": 4.05, "rev-vdW-DF2": 3.32, "RPBE": -1.39, "ωB97M-V": 4.44}, "agreement": "The 4 methods with dispersion agree on the sign, and span 1.12 eV, or 27% of r²SCAN+rVV10's value. RPBE, without dispersion, has the opposite sign to r²SCAN+rVV10."}, {"quantity": "energy for the atom to leave as its plain halide", "definition": "[the starting surface] → [the surface without its La atom and 3 F] + LaF₃", "eV": {"r²SCAN+rVV10": 6.3, "HSE06-D3(BJ)": 5.88, "rev-vdW-DF2": 5.32, "RPBE": 3.04, "ωB97M-V": 6.5}, "agreement": "The 4 methods with dispersion agree on the sign, and span 1.18 eV, or 19% of r²SCAN+rVV10's value. RPBE, without dispersion, has the same sign as r²SCAN+rVV10."}, {"quantity": "energy of the whole removal from this site", "definition": "[the starting surface] + 3 H(Me₂amd) → [the surface without its La atom and 3 F] + La(Me₂amd)₃ + 3 HF", "eV": {"r²SCAN+rVV10": 8.1, "HSE06-D3(BJ)": 7.39, "rev-vdW-DF2": 7.16, "RPBE": 5.39, "ωB97M-V": 8.17}, "agreement": "The 4 methods with dispersion agree on the sign, and span 1.01 eV, or 12% of r²SCAN+rVV10's value. RPBE, without dispersion, has the same sign as r²SCAN+rVV10."}, {"quantity": "energy of the whole removal from the bulk crystal", "definition": "[one La atom's share of the bulk crystal] + 3 H(Me₂amd) → La(Me₂amd)₃ + 3 HF", "eV": {"r²SCAN+rVV10": 6.36, "HSE06-D3(BJ)": 5.92, "rev-vdW-DF2": 5.77, "RPBE": 4.72, "ωB97M-V": 6.4}, "agreement": "The 4 methods with dispersion agree on the sign, and span 0.63 eV, or 10% of r²SCAN+rVV10's value. RPBE, without dispersion, has the same sign as r²SCAN+rVV10."}], "notes": ["In the search for the surface with 2 Me₂amd on its La atom and 2 F fewer, the learned potential met a form 0.13 eV below its own lowest, in which a ligand was no longer bonded to the reacting atom, and which DFT didn't calculate. That form was passed over, so the state may be metastable.", "In the search for the surface with 3 Me₂amd on its La atom and 3 F fewer, the learned potential met a form 1.21 eV below its own lowest, in which a ligand was no longer bonded to the reacting atom, and which DFT didn't calculate. That form was passed over, so the state may be metastable.", "With 3 Me₂amd, a ligand is mainly bonded to a neighbouring La atom."], "states": {"about": "All of these are r²SCAN+rVV10's, unless a key names another method. An atom's number is its place in the cell, and a bonded neighbour is any atom within about 1.3 times the sum of the covalent radii. A slab's gap and edges are those of the whole thin slab at its k-points, surface states and underside included, so they aren't the material's own. Where a molecule has no bound empty level, its LUMO is a state of its box. The dipole is the whole cell's, and is positive where its positive end is on top. Numbers differ from state to state. Positions are those of the reacting atom, its ligands and their bonded neighbours, or of the atoms around a vacancy, with the vacuum along +z.", "each": [{"state": "the starting surface", "formula": "La₂₇F₈₁", "bonded_neighbours_Å": {"La27": "9 F at 2.37 to 2.97"}, "bonds_that_tie_it_to_the_surface_Å": {"La27": [2.37, 2.41, 2.42, 2.43, 2.48, 2.49, 2.51, 2.59, 2.97]}, "bader_charges_e": {"La27": 2.39}, "gap_eV": {"r²SCAN+rVV10": 6.93, "HSE06-D3(BJ)": 9.03}, "band_edges_from_the_vacuum_eV": {"r²SCAN+rVV10": {"highest_filled": -8.97, "lowest_empty": -2.04}, "HSE06-D3(BJ)": {"highest_filled": -10.04, "lowest_empty": -1.01}}, "dipole_e_Å": 0.01, "positions_Å": "La27 4.07 2.27 14.47; F65 6.55 1.16 13.26; F75 4.26 2.13 12.07; F83 3.93 4.47 13.26; F84 1.91 1.52 13.26; F85 4.13 0.00 13.67; F86 2.06 3.58 15.10; F87 6.19 3.58 14.66; F98 5.65 0.96 15.67; F99 2.54 0.83 15.67"}, {"state": "the surface with 2 Me₂amd on its La atom and 2 F fewer", "formula": "La₂₇C₈H₁₈N₄F₇₉", "other_starts_relaxed_by_dft_lie_higher_by_eV": [0.0, 0.0, 0.14], "bonded_neighbours_Å": {"La27": "8 F at 2.40 to 3.01, N122 2.60, N111 2.81, C123 3.17"}, "bonds_that_tie_it_to_the_surface_Å": {"La27": [2.4, 2.45, 2.47, 2.49, 2.57, 2.65, 2.8, 3.01]}, "ligands'_bonds_to_metal_atoms_Å": ["Me₂amd: N107–La7 2.52, N111–La19 2.88, N111–La27 2.81", "Me₂amd: N122–La27 2.60, N126–La14 2.47"], "rise_from_its_starting_place_Å": 0.17, "bader_charges_e": {"La27": 2.34, "N107": -1.29, "N111": -1.26, "N122": -1.28, "N126": -1.3, "sum over the ligands": -1.34}, "gap_eV": {"r²SCAN+rVV10": 3.46, "HSE06-D3(BJ)": 4.5}, "dipole_e_Å": 0.68}, {"state": "the surface with 3 Me₂amd on its La atom and 3 F fewer", "formula": "La₂₇C₁₂H₂₇N₆F₇₈", "other_starts_relaxed_by_dft_lie_higher_by_eV": [0.0, 0.29, 0.39, 0.44, 0.6], "bonded_neighbours_Å": {"La27": "F96 2.45, F85 2.45, F83 2.48, F86 2.50, F84 2.52, F75 2.65, F65 2.94, N106 2.56, N140 3.11, N125 3.16"}, "bonds_that_tie_it_to_the_surface_Å": {"La27": [2.45, 2.45, 2.48, 2.5, 2.52, 2.65, 2.94]}, "ligands'_bonds_to_metal_atoms_Å": ["Me₂amd: N106–La27 2.56, N110–La14 2.46", "Me₂amd: N121–La7 2.52, N125–La19 2.64, N125–La27 3.16", "Me₂amd: N136–La5 2.45, C138–La5 3.01, N140–La5 2.94, N140–La15 3.09, N140–La27 3.11, C141–La15 2.84"], "rise_from_its_starting_place_Å": 0.38, "bader_charges_e": {"La27": 2.34, "N106": -1.27, "N110": -1.29, "N121": -1.29, "N125": -1.27, "N136": -1.3, "N140": -1.25, "sum over the ligands": -1.99}, "gap_eV": {"r²SCAN+rVV10": 3.3, "HSE06-D3(BJ)": 4.27}, "band_edges_from_the_vacuum_eV": {"r²SCAN+rVV10": {"highest_filled": -4.42, "lowest_empty": -1.13}, "HSE06-D3(BJ)": {"highest_filled": -4.91, "lowest_empty": -0.64}}, "dipole_e_Å": 0.71, "positions_Å": "La5 1.94 5.83 14.52; La7 6.31 -1.30 14.54; La14 2.12 -1.13 14.54; La15 -0.25 2.46 14.44; La19 8.34 2.36 14.50; La27 4.29 2.40 14.86; F65 6.49 0.98 13.52; F75 4.19 1.94 12.25; F83 3.58 4.32 13.46; F84 2.04 1.52 14.13; F85 4.23 -0.01 14.46; F86 6.29 3.55 13.89; F96 4.97 4.55 15.81; N106 3.73 1.38 17.14; C107 4.25 2.34 18.09; C108 3.18 0.29 17.65; C109 3.33 -0.01 19.12; N110 2.44 -0.52 16.90; C111 1.74 -1.61 17.56; H112 5.12 1.99 18.64; H113 4.54 3.26 17.58; H114 3.49 2.63 18.84; H115 3.33 -1.08 19.31; H116 4.25 0.41 19.53; H117 2.50 0.42 19.70; H118 1.17 -1.28 18.44; H119 2.41 -2.43 17.88; H120 1.01 -2.05 16.89; N121 6.36 -0.35 16.87; C122 6.36 -1.51 17.74; C123 6.93 0.75 17.32; C124 7.72 0.71 18.62; N125 6.85 1.91 16.63; C126 7.27 3.09 17.41; H127 7.35 -1.97 17.85; H128 5.98 -1.29 18.75; H129 5.69 -2.27 17.32; H130 8.14 -0.28 18.77; H131 7.08 0.92 19.48; H132 8.52 1.43 18.62; H133 6.82 3.97 16.97; H134 6.93 3.04 18.45; H135 8.36 3.24 17.43; N136 2.65 5.67 16.85; C137 3.15 6.63 17.81; C138 2.00 4.61 17.26; C139 1.36 4.58 18.63; N140 1.86 3.58 16.40; C141 1.06 2.49 16.96; H142 2.37 7.24 18.28; H143 3.72 6.14 18.61; H144 3.84 7.31 17.30; H145 1.80 3.83 19.29; H146 0.30 4.33 18.53; H147 1.44 5.55 19.12; H148 1.21 1.57 16.39; H149 1.37 2.21 17.97; H150 -0.02 2.73 17.04"}, {"state": "H(Me₂amd)", "formula": "C₄H₁₀N₂", "other_starts_relaxed_by_dft_lie_higher_by_eV": [0.05], "bonded_neighbours_Å": {"H1": "N2 1.00"}, "bader_charges_e": {"H1": 0.39, "N6": -1.24}}, {"state": "HF", "formula": "HF", "bonded_neighbours_Å": {"H1": "F2 0.92"}, "bader_charges_e": {"H1": 0.72, "F2": -0.72}}, {"state": "the surface without its La atom and 3 F", "formula": "La₂₆F₇₈", "other_starts_relaxed_by_dft_lie_higher_by_eV": [0.05, 0.15], "bonded_neighbours_Å": {"F82": "La15 2.37, La26 2.47, La14 2.67", "F73": "La25 2.37, La26 2.58, La24 2.66", "F81": "La5 2.45, La24 2.46, La22 2.61", "F94": "La7 2.43, La19 2.55, La25 2.61", "F84": "La19 2.33, La22 2.37", "F83": "La7 2.31, La14 2.42", "F95": "La14 2.32, La15 2.37", "La15": "8 F at 2.37 to 2.96"}, "gap_eV": {"r²SCAN+rVV10": 6.39, "HSE06-D3(BJ)": 8.53}, "dipole_e_Å": 0.2, "positions_Å": "La15 0.14 2.26 14.46; F73 4.30 2.24 11.92; F81 4.04 4.77 13.41; F82 2.01 1.29 13.35; F83 4.10 -0.75 15.29; F84 -5.83 3.83 15.07; F94 6.53 1.07 13.49; F95 1.17 0.60 15.81"}, {"state": "La(Me₂amd)₃", "formula": "LaC₁₂H₂₇N₆", "bonded_neighbours_Å": {"La1": "N17 2.51, N36 2.51, N2 2.51, N21 2.52, N32 2.52, N6 2.52, C19 2.95, C34 2.95, C4 2.95"}, "bader_charges_e": {"La1": 2.17, "N2": -1.31, "N6": -1.31, "N17": -1.31, "N21": -1.31, "N32": -1.31, "N36": -1.31}, "homo_lumo_gap_eV": {"r²SCAN+rVV10": 3.81, "HSE06-D3(BJ)": 4.2}, "positions_Å": "La1 11.26 9.99 9.94; N2 13.15 9.06 8.57; C3 13.93 7.88 8.28; C4 13.43 10.20 7.94; C5 14.54 10.28 6.94; N6 12.66 11.24 8.27; C7 12.87 12.54 7.66; H8 13.56 7.05 8.89; H9 13.85 7.56 7.23; H10 15.00 8.00 8.50; H11 14.64 11.27 6.49; H12 14.38 9.55 6.14; H13 15.49 10.02 7.41; H14 12.72 12.53 6.57; H15 12.15 13.24 8.08; H16 13.87 12.95 7.86; N17 9.35 8.43 9.46; C18 8.93 7.05 9.46; C19 8.50 9.39 9.10; C20 7.09 9.04 8.69; N21 8.97 10.63 9.13; C22 8.14 11.75 8.76; H23 9.76 6.42 9.79; H24 8.63 6.69 8.47; H25 8.09 6.86 10.15; H26 6.51 9.92 8.43; H27 6.58 8.52 9.50; H28 7.10 8.36 7.84; H29 7.78 11.70 7.72; H30 7.25 11.86 9.40; H31 8.72 12.67 8.85; N32 11.46 11.58 11.89; C33 11.33 12.96 12.27; C34 11.80 10.65 12.77; C35 12.09 10.95 14.22; N36 11.90 9.40 12.30; C37 12.26 8.33 13.19; H38 10.56 13.13 13.03; H39 12.27 13.39 12.65; H40 11.05 13.55 11.40; H41 13.11 10.66 14.47; H42 11.43 10.35 14.86; H43 11.95 12.00 14.46; H44 12.30 7.39 12.63; H45 13.25 8.46 13.65; H46 11.55 8.18 14.01"}, {"state": "LaF₃", "formula": "LaF₃", "bonded_neighbours_Å": {"La1": "F2 2.10, F3 2.10, F4 2.10"}, "bader_charges_e": {"La1": 2.24, "F4": -0.75}}]}, "notes_on_the_results": {"doubts": ["In the surface with 3 Me₂amd on its La atom and 3 F fewer the ligands come within 2.0 Å of their periodic images, so its energy is that of a crowded layer."]}, "run_times": ["r²SCAN+rVV10 relaxation in our DFT code, with the learned potential PET-MAD choosing the steps, 17 runs (104 to 150 atoms): 36 to 254 s each on 16 vCPUs (AMD EPYC, Intel Xeon).", "r²SCAN+rVV10 single point in our DFT code, with a search for lower electronic states, 17 runs (104 to 150 atoms): 54 to 508 s each on 16 vCPUs (AMD EPYC, Intel Xeon).", "search for low forms with the learned potential PET-MAD and D3(BJ), 9 runs (104 to 150 atoms): 1,502 to 4,964 s each on 16 vCPUs (AMD EPYC, Intel Xeon).", "search for low forms with the learned potential PET-MAD and D3(BJ) (108 atoms): 1,878 s on 32 vCPUs (AMD EPYC).", "rev-vdW-DF2 single point in our DFT code, with a search for lower electronic states, 5 runs (104 to 150 atoms): 42 to 148 s each on 16 vCPUs (AMD EPYC).", "RPBE single point in our DFT code, with a search for lower electronic states, 5 runs (104 to 150 atoms): 34 to 105 s each on 16 vCPUs (AMD EPYC, Intel Xeon).", "HSE06-D3(BJ) single point in our DFT code, with a search for lower electronic states, 2 runs (104 to 108 atoms): 15 to 16 s each on one H100.", "ωB97M-V single point in our DFT code, with a search for lower electronic states, 3 runs (104 to 108 atoms): 33 to 36 s each on one H200.", "HSE06-D3(BJ) single point in our DFT code, with a search for lower electronic states, 2 runs (136 to 150 atoms): 527 to 1,117 s each on 16 vCPUs (AMD EPYC, Intel Xeon).", "ωB97M-V single point in our DFT code, with a search for lower electronic states, 2 runs (136 to 150 atoms): 1,485 to 1,595 s each on 16 vCPUs (Intel Xeon).", "search for a molecule's low forms with the learned potential OrbMol-v2, 4 runs (2 to 46 atoms): 16 to 454 s each on 8 vCPUs (AMD EPYC).", "r²SCAN+rVV10 relaxation of a molecule in our DFT code, with the learned potential OrbMol-v2 choosing the steps, 5 runs (2 to 46 atoms): 12 to 106 s each on 16 vCPUs (AMD EPYC, Intel Xeon).", "r²SCAN+rVV10 single point of a molecule in our DFT code, with a search for lower electronic states, 4 runs (2 to 16 atoms): 30 to 47 s each on 8 vCPUs (AMD EPYC).", "rev-vdW-DF2 single point of a molecule in our DFT code, with a search for lower electronic states, 3 runs (2 to 16 atoms): 18 to 47 s each on 8 vCPUs (AMD EPYC).", "RPBE single point of a molecule in our DFT code, with a search for lower electronic states, 3 runs (2 to 16 atoms): 9 to 29 s each on 8 vCPUs (AMD EPYC).", "HSE06-D3(BJ) single point of a molecule in our DFT code, with a search for lower electronic states, 2 runs (16 to 46 atoms): 27 to 157 s each on 16 vCPUs (AMD EPYC).", "ωB97M-V single point of a molecule in our DFT code, with a search for lower electronic states (16 atoms): 129 s on 16 vCPUs (AMD EPYC).", "HSE06-D3(BJ) single point of a molecule in our DFT code, with a search for lower electronic states, 2 runs (2 to 4 atoms): 19 to 27 s each on 8 vCPUs (AMD EPYC).", "ωB97M-V single point of a molecule in our DFT code, with a search for lower electronic states, 2 runs (2 to 4 atoms): 66 to 84 s each on 8 vCPUs (AMD EPYC).", "r²SCAN+rVV10 single point of a molecule in our DFT code, with a search for lower electronic states (46 atoms): 138 s on 16 vCPUs (Intel Xeon).", "rev-vdW-DF2 single point of a molecule in our DFT code, with a search for lower electronic states (46 atoms): 68 s on 16 vCPUs (Intel Xeon).", "RPBE single point of a molecule in our DFT code, with a search for lower electronic states (46 atoms): 43 s on 16 vCPUs (Intel Xeon).", "a run of our DFT code that needed more memory (46 atoms): 384 s on 16 vCPUs (Intel Xeon).", "ωB97M-V single point of a molecule in our DFT code, with a search for lower electronic states (46 atoms): 269 s on 32 vCPUs (AMD EPYC).", "HSE06-D3(BJ) single point in our DFT code, with a search for lower electronic states (104 atoms): 16 s on one H200.", "r²SCAN+rVV10 single point of the bulk crystal in our DFT code, with a search for lower electronic states (24 atoms): 11 s on 16 vCPUs (AMD EPYC).", "rev-vdW-DF2 single point of the bulk crystal in our DFT code, with a search for lower electronic states (24 atoms): 9 s on 16 vCPUs (AMD EPYC).", "RPBE single point of the bulk crystal in our DFT code, with a search for lower electronic states (24 atoms): 9 s on 16 vCPUs (AMD EPYC).", "HSE06-D3(BJ) single point of the bulk crystal in our DFT code, with a search for lower electronic states (24 atoms): 364 s on 16 vCPUs (AMD EPYC).", "ωB97M-V single point of the bulk crystal in our DFT code, with a search for lower electronic states (24 atoms): 36 s on one H200."]}